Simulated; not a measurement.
{"formula": "Y3TaO7", "space_group": "C222_1", "property": "point defect", "of": {"defect": "interstitial Y"}, "method": {"name": "r²SCAN supercell at one k-point, searched from several starting structures in PBEsol, corrected for its size, and set against HSE06's band edges", "program": "VASP 6.6.1, with our DFT code for the band edges and the permittivity, and pydefect 0.10.1 for the correction", "known_error": "This sort of defect wasn't checked systematically, but donors' levels deeper than 0.1 eV were 0.4 eV from measured ones on average, and anion vacancies' 0.6 eV; formation energies were 0.5 eV off for Schottky and Frenkel pairs, nearly all in halides, and a like calculation of neutral oxygen vacancies was 0.8 eV off."}, "notes": ["Charges from +3 to +1 were calculated, in a supercell of 66 atoms whose images lie 9.8 Å apart. There, at one mean-value k-point, away from Γ, VASP relaxed eight defect structures with PBEsol, and then, with r²SCAN, the best at each charge that the defect held. A relaxation stops, often at its first step in the second functional, once it is predicted to gain under 4 meV more in the first or 8 meV in the second, and that gain is counted. One that runs out of steps may have up to 50 meV left. The size correction (after Kumagai and Oba) uses a static permittivity of 22 to 24 by axis.", "The band edges are HSE06's, by our DFT code, 5.1 eV apart. Aligned by the mean electrostatic potential, HSE06's valence-band top lies 0.73 eV below r²SCAN's, and its conduction-band bottom 0.34 eV above r²SCAN's, whose gap is 4.08 eV with the supercell's settings. These values leave out spin–orbit coupling, which narrows the ground state's gap by 0.07 eV. Unless it is said below, a deep level stays put while those edges move, so its depth changes by that edge's shift.", "Each charge's spin was chosen in PBEsol, at a k-point that splits degenerate levels, so a higher one may be the true one. Only its likeliest places were calculated, so a lower one may have been missed. Only the nearest neighbours are listed, so longer bonds may be left out.", "The remaining notes are on the crystal's structure and ground state.", "In a wide-gap oxide of Ti, V, Nb, Ta, Mo or W, the gap in r²SCAN is typically 0 to 15% below the measured edge of absorption, by our tests."], "caution": "Some of these results are doubtful; see the notes after them.", "values": {"stable_charges": null, "transition_levels": null, "formation_energy_with_fermi_level_at_valence_band_top_eV": null, "formation_energy_with_fermi_level_in_mid_gap_eV": null}, "structure": {"cell": {"a": 7.505, "b": 10.491, "c": 7.432}, "sites": [["Y", "4a", -0.0324, 0, 0], ["Y", "8c", 0.2328, 0.2675, 0.2579], ["Ta", "4a", 0.4982, 0, 0], ["O", "4b", 0, 0.1396, 0.25], ["O", "4b", 0, 0.433, 0.25], ["O", "4b", 0, 0.8712, 0.25], ["O", "8c", 0.1804, 0.3717, 0.5425], ["O", "8c", 0.2046, 0.3772, 0.9755]], "relaxed_in": "r²SCAN", "starting_structure": "a measured one from the Crystallography Open Database"}, "ground_state": {"method": "r²SCAN", "program": "our DFT code", "energy_above_hull_meV_per_atom": 0, "magnetic_order": "none"}, "notes_on_the_results": {"notes": ["The defect's levels aren't settled, since at a charge of +1 the whole cell rearranged. Started from the same rearrangement, the perfect supercell gains nothing that matters in PBEsol, so the rearrangement is the defect's own, and reaches too far for this cell.", "The study goes on without counting those runs of the defect, so none of the numbers below is settled. As the Fermi level rises through the gap, the defect's charge goes from +3 to +2, then +1, then 0. (+3/+2) lies 4.04 eV above the valence-band top and 1.11 eV below the conduction-band bottom. (+2/+1) lies 4.44 eV above the valence-band top and 0.71 eV below the conduction-band bottom. (+1/0) isn't settled: at a charge of 0, its electron might trap itself in so polar a crystal, and no distortion that would trap it was calculated. It isn't known whether the defect can turn negative.", "At a charge of +3, it has 7 O at 2.17 to 2.38 Å, and one Y atom has moved 0.8 Å away from it. At a charge of +2, with one unpaired electron and 61% of the atoms' spin on two Ta, it has 7 O at 2.19 to 2.39 Å, and 3 O atoms have moved 0.6 to 0.9 Å off their sites. At a charge of +1, it has 7 O at 2.26 to 2.40 Å, and 3 O atoms have moved 0.7 to 0.8 Å off their sites.", "Formation energy, not settled: 0.74 eV with the Fermi level in mid-gap (−6.98 eV at the valence-band top and 6.62 eV or less at the conduction-band bottom), under the conditions of growth that favour the defect most, with a chemical potential, counted from the element at 0 K, of −2.58 eV for Y, in equilibrium with elemental Ta and solid Y₂O₃ from the Materials Project. Under the conditions that favour it least, it costs 5.52 eV more. Where the energy is below zero, the defect would form until it had moved the Fermi level.", "At a charge of +2 the defect can capture a hole from the valence-band top, which frees 4.04 eV. Its luminescence isn't settled, since its levels aren't, so these numbers are only for information. The atoms then move, by 6.6 amu^½ Å in mass-weighted distance, and give 0.55 eV to phonons, so the emission peaks at 3.49 eV. Of that relaxation, 0.32 eV is the correction for the cell's size, mostly for the ions' polarisation beyond it. The motion and its forces are only those within the cell. By the forces that set off that motion, the phonons' mean energy is 88 meV, and so the Huang–Rhys factor is 6.2. That makes the band 0.52 eV wide at half its height in the cold, and 0.53 eV at 300 K. The two states' parabolas cross 5.6 eV up, which is the classical barrier to capture without light. Any error in HSE06's gap passes into these energies.", "At a charge of +3 and +1 at least one starting structure didn't settle, or rearranged the whole cell, and is left out.", "These further numbers aren't settled. Another state at a charge of +1 isn't counted, since the whole cell rearranged. If it is counted, then by r²SCAN's own states, at +3, +2 and +1, (+3/+1) lies 1.41 eV below the conduction-band bottom. With a calculated band mass of 1.2 free-electron masses, a hydrogen-like model would bind the electron at a charge of 0 by roughly 0.031 eV.", "Another form of this crystal is 1 meV per atom lower, so this one may be unstable to a distortion that this supercell can't hold."]}, "run_times": {"this_property": ["Our DFT code, r²SCAN single point (22 atoms, 36 k-points): 15 s on 4 vCPUs (AMD EPYC).", "Our DFT code, HSE06 single point with band energies (22 atoms, 3×3×3 k-mesh, bands at 4 k-points): 82 s on 16 vCPUs (AMD EPYC).", "Our DFT code, r²SCAN single point with band energies (22 atoms, 64 k-points, bands at 4 k-points): 20 s on 4 vCPUs (AMD EPYC).", "Our DFT code, r²SCAN DFPT Γ-point phonons, permittivity and Born charges with their ground state (22 atoms, 36 k-points, further k-points of its own for the field's response): 81 s on 16 vCPUs (AMD EPYC).", "pydefect, finite-size charge corrections, 14 runs: 2 to 3 s each on 4 vCPUs (AMD EPYC), summing to 35 s.", "Its runs, timed or not, include those on the perfect crystal, and any on an element, but not those behind its hull of competing phases."]}}